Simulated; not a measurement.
{"formula": "YSc3", "space_group": "Cmcm", "property": "plasma frequency and Fermi velocity", "method": {"name": "r²SCAN", "program": "The DFT code and BoltzTraP2 26.3.1", "known_error": "In our tests on 28 metals, its plasma frequencies missed the measured ones by 13% in the median and were mostly too high, most of all in the magnets Fe and FeSn, at 1.7 and 2.6 times the measured."}, "notes": ["BoltzTraP2 interpolated the bands from 414 irreducible k-points. The sums over the Fermi surface are at 300 K, without spin–orbit coupling. The plasma frequency is Drude's, unscreened. All electrons are taken to have one mean free path λ, which isn't calculated. Correlations that make electrons heavier are left out.", "These are the figures of the magnetic order that is given, and can change much with that order.", "The remaining notes are on the crystal's structure and ground state.", "r²SCAN can give a metal moments that are too large, or that the real one lacks, and can choose the wrong order."], "caution": "The crystal's structure or ground state is in some doubt; see the notes after the results.", "structure": {"cell": {"a": 6.767, "b": 11.713, "c": 5.457}, "sites": [["Y", "4c", 0, 0.0863, 0.25], ["Sc", "4c", 0, 0.5844, 0.25], ["Sc", "8g", 0.2468, 0.3319, 0.25]], "relaxed_in": "r²SCAN", "starting_structure": "a calculated one from the Alexandria database"}, "values": {"plasma_frequency_eV": 2.55, "rms_fermi_velocity_1e5_m_per_s": 2.77, "resistivity_times_mean_free_path_1e-16_ohm_m2": 22.2, "lowest_plasma_frequency_eV": 2.05, "highest_plasma_frequency_eV": 3.32, "resistivity_times_mean_free_path_along_best_axis_1e-16_ohm_m2": 13.7, "resistivity_times_mean_free_path_along_worst_axis_1e-16_ohm_m2": 32.6, "spin_polarisation_of_current_percent": -3}, "ground_state": {"method": "r²SCAN", "program": "dft", "energy_above_hull_meV_per_atom": 35, "magnetic_order": "ferromagnetic"}, "notes_on_the_results": {"notes": ["The plasma frequency is 3.32 eV along c, 2.07 along a and 2.05 along b, with a root mean square of 2.55.", "The resistivity times λ is 13.7 × 10⁻¹⁶ Ω m² along c, 31.8 along b and 32.6 along a, with a harmonic mean of 22.2.", "The mean plasma frequency is 1.77 eV for the majority spin and 1.84 eV for the minority spin, which add in squares. In these sums the two spins have 0.39 and 0.49 states per eV and atom, with root-mean-square velocities of 2.90 and 2.66 × 10⁵ m/s. With one relaxation time, the current's spin polarisation is 3%, in favour of the minority spin.", "The remaining notes are on the crystal's structure and ground state.", "Another structure of this formula, one built by analogy with a form of Lu₃Y, in space group P6_3/mmc, lies 11 meV per atom below the crystal."]}, "run_times": {"this_property": ["r²SCAN single point with band energies, 5 runs (8 atoms, 432 k-points, spin-polarised): from 16 s (bands at 414 k-points) to 48 s (bands at 69 k-points) on 16 vCPUs, summing to 2.3 min.", "BoltzTraP2, band interpolation and Boltzmann transport, 3 runs (8 atoms, 21 bands): from 7 s (69 irreducible k-points) to 9 s (414 irreducible k-points) on 4 vCPUs (Intel Xeon), summing to 24 s.", "Together these used 38 vCPU-minutes."]}}